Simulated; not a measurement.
{"formula": "Sn5Te4S", "space_group": "R3m", "property": "band gap under pressure", "method": {"name": "r²SCAN+rVV10, from cells of slightly less and more volume with the shape and atoms relaxed, at 0 K", "program": "dft", "known_error": "In our tests of r²SCAN on nine mostly stiff crystals without moments, the gap's dE/d ln V was on average 1.0 eV from the measured one and its dE/dP 7 meV per GPa, though a soft crystal's error per GPa can be many times that."}, "caution": "Some of these results are doubtful; see the notes after them.", "structure": {"cell": {"a": 4.398, "c": 53.9}, "sites": [["Sn", "3a", 0, 0, 0], ["Sn", "3a", 0, 0, 0.1944], ["Sn", "3a", 0, 0, 0.3886], ["Sn", "3a", 0, 0, 0.5972], ["Sn", "3a", 0, 0, 0.7915], ["Te", "3a", 0, 0, 0.0882], ["Te", "3a", 0, 0, 0.2967], ["Te", "3a", 0, 0, 0.4911], ["Te", "3a", 0, 0, 0.8939], ["S", "3a", 0, 0, 0.6918]], "relaxed_in": "r²SCAN+rVV10", "starting_structure": "a calculated one, made by putting other elements into a structure from the Materials Project or the Crystallography Open Database and relaxing it with the learned potential PET-OMat"}, "values": {"gap_slope_with_pressure_meV_per_GPa": null, "gap_slope_with_log_volume_eV": null, "least_direct_gap_slope_with_log_volume_eV": null, "hydrostatic_bulk_modulus_GPa": 34.8}, "ground_state": {"method": "r²SCAN+rVV10", "program": "dft", "energy_above_hull_meV_per_atom": 29, "band_gap_eV": 0.1, "band_gap_with_spin_orbit_eV": 0.0, "magnetic_order": "none"}, "notes_on_the_results": {"notes": ["With 1% less and more volume (steps of 0.01 in ln V), and the shape and atoms relaxed, the pressure changes by +0.36 and −0.33 GPa, which is a bulk modulus of 34.8 GPa. Each 1% of volume changes a by 0.17% and c by 0.66%.", "The r²SCAN+rVV10 gap falls under 0.05 eV, which counts as none, when squeezed, so no slope is given. From the squeezed cell to the stretched one, the conduction bands begin −0.017, 0.100 and 0.160 eV above the top of the valence bands.", "Its elastic constants didn't settle whether the structure is mechanically stable, and these results are for it with its symmetry kept.", "Spin–orbit coupling closes the gap in r²SCAN+rVV10, so these values, which leave it out, may be far off.", "The remaining notes are on the crystal's structure and ground state.", "In r²SCAN+rVV10, a gap as narrow as this crystal's is often half the real one, or less."]}, "run_times": {"this_property": ["r²SCAN+rVV10 relaxation in a fixed cell, 6 runs (10 atoms, 169 k-points): from 7 s (1 step) to 29 s (6 steps) on 16 vCPUs (Intel Xeon), summing to 2.0 min.", "r²SCAN+rVV10 relaxation in a fixed cell (10 atoms, 169 k-points, 6 steps): 65 s on 4 vCPUs (Intel Xeon Platinum 8488C).", "r²SCAN+rVV10 single point with band energies, 3 runs (10 atoms, 100 k-points, bands at 58 k-points): 6 to 11 s each on 16 vCPUs, summing to 26 s.", "Together these used 44 vCPU-minutes."]}}